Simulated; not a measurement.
{"formula": "Y2PdO4", "space_group": "Pbca", "property": "relaxed structure and formation energy", "method": {"name": "r²SCAN", "program": "dft", "known_error": "On oxides and halides in our tests, it missed measured formation enthalpies by 0.07 eV per atom and volumes by 1% on average. Its competing phases and elements may have used any of our builds. Put on one zero, their energies agreed within 0.13 meV per atom in nine of ten, but about one magnetic run in fifty ended in another state."}, "notes": ["A learned potential took the relaxation's first steps, and DFT finished it. No distortion of lower symmetry was looked for, except any that an order of spins or orbitals brings, so the crystal may be unstable against one.", "The hull is built from a list of measured and predicted phases of these elements, in the same method. Most of those were relaxed by a learned potential and then loosely by DFT, which in a few left the potential's cell as it was.", "In our tests the cohesive energies of 22 transition metals missed by 0.4 eV per atom on average, and a compound carries its elements' errors in proportion.", "A label such as O1 counts that element's sites, in the structure's order.", "The formation energy is relative to hcp Y (ferromagnetic in r²SCAN, unlike the real metal; the moments lower that metal by about 40 meV per Y atom), fcc Pd (ferromagnetic in r²SCAN, unlike the real metal; the moments lower that metal by about 10 meV per Pd atom) and O₂ molecules.", "Our list of phases has no other structure of this formula, so none was compared."], "caution": "Some of these results are doubtful; see the notes after them.", "structure": {"cell": {"a": 5.54, "b": 5.563, "c": 11.919}, "sites": [["Y", "8c", 0.0089, 0.0382, 0.3416], ["Pd", "4a", 0, 0, 0], ["O", "8c", 0.1801, 0.6809, 0.9902], ["O", "8c", 0.2421, 0.211, 0.7439]], "relaxed_in": "r²SCAN", "before_relaxation": {"source": "a calculated one from the Open Quantum Materials Database", "space_group": "Pbca", "cell": {"a": 5.565, "b": 5.592, "c": 11.897}, "sites": [["Y", "8c", 0.0087, 0.0374, 0.3412], ["Pd", "4a", 0, 0, 0], ["O", "8c", 0.1784, 0.6791, 0.9902], ["O", "8c", 0.2421, 0.2121, 0.7439]]}}, "values": {"formation_energy_eV_per_atom": -2.919, "energy_above_hull_meV_per_atom": 16, "cohesive_energy_eV_per_atom": 6.31, "band_gap_eV": 0.67, "gap_is_direct": false, "least_direct_gap_eV": 0.76, "density_g_per_cm3": 6.3, "volume_Å3_per_atom": 13.12, "magnetic_order": "none", "dimensions_of_bonding": 3, "is_polar": false, "nearest_neighbours_Å": {"Pd–O": 2.04, "Y–O": 2.21}, "neighbours": {"Y": "7 O (6 at 2.21 to 2.40 and 1 at 2.92 Å) and 1 Pd at 3.19 Å [1 more O at 3.36 Å]", "Pd": "4 O at 2.04 Å and 2 Y at 3.19 Å [PdO₄ square]", "O1": "2 Pd at 2.04 Å (148° apart) and 3 Y (1 at 2.35, 1 at 2.40 and 1 at 2.92 Å)", "O2": "4 Y at 2.21 to 2.28 Å"}, "shortest_distances_of_other_pairs_Å": {"Y–Y": 3.53, "Pd–Pd": 3.93}, "lowest_mixture_of_other_formulas": [{"formula": "Y2O3", "space_group": "Ia-3", "share_of_atoms": 0.571, "formation_energy_eV_per_atom": -3.871, "structure_is_from": "the Materials Project"}, {"formula": "YPd2O4", "space_group": "I4_1/a", "share_of_atoms": 0.4, "formation_energy_eV_per_atom": -1.806, "structure_is_from": "the Materials Project"}, {"formula": "Pd", "share_of_atoms": 0.029}], "energy_above_that_mixture_meV_per_atom": 16}, "notes_on_the_results": {"notes": ["With a gap as narrow as this crystal's, r²SCAN can put the wrong valley lowest, as it does in Ge.", "Through its 7 O, Y shares edges with 7 Y and 2 Pd, and corners with 4 Y and 2 Pd. Through its 4 O, Pd shares edges with 4 Y, and corners with 4 Y and 4 Pd (Pd–O–Pd 148°).", "No moments survive from a start with parallel spins.", "The band gap is indirect, from the zone-boundary point k = (0.5, 0.5, 0.5) to Γ. The least direct gap lies at Γ. Here k is in the reciprocal axes of the conventional cell.", "In our tests on compounds of Rh, Ir, Pd, Pt or Au with oxygen or a halogen, so narrow a gap in r²SCAN was typically 45 to 65% narrower than HSE06's, which may itself be too wide."]}, "run_times": {"relaxation_and_ground_state": ["The learned potential PET-MAD, first guess at the structure, which DFT may not use (28 atoms): 16 s on 4 vCPUs (AMD EPYC).", "r²SCAN single point (28 atoms, 24 k-points, spin-polarised): 27 s on 4 vCPUs (AMD EPYC).", "r²SCAN single point, 2 runs (28 atoms): 11 s (100 k-points) and 13 s (128 k-points) on 16 vCPUs (AMD EPYC).", "r²SCAN relaxation (28 atoms, 60 k-points, 6 steps): 13 s on 16 vCPUs (AMD EPYC).", "r²SCAN single point with band energies, 2 runs (28 atoms, 64 k-points): 14 s (bands at 17 k-points) and 26 s (bands at 95 k-points) on 16 vCPUs (AMD EPYC).", "Together these used 23 vCPU-minutes."]}}